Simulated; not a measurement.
{"formula": "Y2FeC", "space_group": "Immm", "property": "band gap", "method": {"name": "HSE06, without phonons or spin–orbit coupling", "program": "dft", "known_error": "In our tests HSE06 closed several narrow gaps, of up to 0.3 eV, and an optical one of 0.75 eV. A zero can also be false where the real crystal has a lower symmetry."}, "notes": ["The remaining notes are on the crystal's structure and ground state.", "r²SCAN puts the magnetic metals Cr, Fe and Co too low in energy beside many of their compounds, so one that has been made can seem unstable, most of all where that element is among its competing phases.", "r²SCAN+rVV10 can give a metal moments that are too large, or that the real one lacks, and can choose the wrong order."], "values": {"band_gap_eV": 0.0}, "structure": {"cell": {"a": 3.543, "b": 3.723, "c": 12.819}, "sites": [["Y", "4i", 0, 0, 0.3688], ["Fe", "2a", 0, 0, 0], ["C", "2d", 0.5, 0, 0.5]], "relaxed_in": "r²SCAN+rVV10", "starting_structure": "a calculated one from the Alexandria database"}, "ground_state": {"method": "r²SCAN+rVV10", "program": "dft", "energy_above_hull_meV_per_atom": 55, "band_gap_eV": 0.0, "magnetic_order": "antiferromagnetic"}, "run_times": {"this_property": ["HSE06 single point with band energies (8 atoms, 96 k-points, bands at 9 k-points, spin-polarised): 49 s on 16 vCPUs (AMD EPYC).", "HSE06 single point (8 atoms, 96 k-points, spin-polarised): 25 s on 16 vCPUs (AMD EPYC).", "Together these used 20 vCPU-minutes."]}}